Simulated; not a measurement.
{"formula": "NiMn2Se5", "space_group": "Cmcm", "property": "band gap", "method": {"name": "HSE06, without phonons or spin–orbit coupling", "program": "dft", "known_error": "In our tests HSE06 left no gap in two magnets that are measured to have one of about 1 eV or more."}, "notes": ["The calculation keeps the crystal's symmetry, so it could miss a gap that needs orbitals or charges to order, or atoms to pair.", "The remaining notes are on the crystal's structure and ground state.", "Without a U, r²SCAN+rVV10 can turn an insulating sulfide or selenide with moments into a metal, as r²SCAN did GaV₄S₈ in our tests, though most such metals had no gap in HSE06 either.", "r²SCAN+rVV10 can give a metal moments that are too large, or that the real one lacks, and can choose the wrong order."], "caution": "The crystal's structure or ground state is in some doubt; see the notes after the results.", "values": {"band_gap_eV": 0.0}, "structure": {"cell": {"a": 3.517, "b": 12.246, "c": 15.463}, "sites": [["Ni", "4c", 0, 0.195, 0.25], ["Mn", "8f", 0, 0.2822, 0.5996], ["Se", "4c", 0, 0.8174, 0.25], ["Se", "8f", 0, 0.083, 0.1341], ["Se", "8f", 0, 0.3486, 0.0526]], "relaxed_in": "r²SCAN+rVV10", "starting_structure": "a calculated one from the Open Quantum Materials Database"}, "ground_state": {"method": "r²SCAN+rVV10", "program": "dft", "energy_above_hull_meV_per_atom": 85, "band_gap_eV": 0.0, "magnetic_order": "antiferromagnetic", "kind_of_order_is_decided_in_this_method": false}, "notes_on_the_results": {"notes": ["The remaining notes are on the crystal's structure and ground state.", "The magnetic order is undecided, since the lowest states are too close to rank with confidence."]}, "run_times": {"this_property": ["HSE06 single point with band energies, 2 runs (32 atoms, 12 k-points, bands at 8 k-points, spin-polarised): 3.3 to 3.4 min each on 32 vCPUs (Intel Xeon).", "PBEsol+U single point, 8 runs (32 atoms, 4 k-points, spin-polarised): 17 to 29 s each on 4 vCPUs (Intel Xeon), summing to 3.3 min.", "PBEsol+U search for the lowest filling of the orbitals (32 atoms, 4 k-points, spin-polarised, light settings): 2.4 min on 4 vCPUs (Intel Xeon).", "Together these used 4.0 vCPU-hours."]}}